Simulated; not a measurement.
{"formula": "NdO(NO3)", "space_group": "Pcca", "property": "relaxed structure and formation energy", "method": {"name": "r²SCAN+rVV10", "program": "our DFT code", "known_error": "On layered crystals in our tests, it missed measured formation enthalpies by 0.08 eV per atom and volumes by 1.9% on average. Its competing phases and elements may have used any of our builds. Put on one zero, their energies agreed within 0.13 meV per atom in nine of ten, but about one magnetic run in fifty ended in another state."}, "notes": ["The hull is built from a list of measured and predicted phases of these elements, in the same method. Most of those were relaxed by a learned potential and then loosely by DFT, which in a few left the potential's cell as it was.", "A label such as O1 counts that element's sites, in the structure's order.", "The formation energy is relative to double hcp Nd, N₂ molecules and O₂ molecules.", "Nd is calculated as trivalent, with its 4f electrons held in the core, so their moment and levels are left out. Its PAW file is pslibrary's, regenerated with an added f projector that was set by agreement with VASP.", "Holding 4f in the core leaves false steps in formation energy from one lanthanide to the next. In our tests against measurement, and relative to La₂O₃, the sesquioxides in plain r²SCAN are bound too weakly by 0.4 eV for each Pr, 0.25 for Nd and 0.1 for Sm, and too strongly by up to 0.1 for Tb to Er and 0.2 for Tm. Gd's and Lu's, with 4f in the valence, are 0.15 and 0.2 too weak on that scale. The steps are smaller in alloys. The energy above the hull mostly cancels these steps. A frozen 4f shell overstates the lanthanides' contraction. In our r²SCAN tests against measured cells, insulators' volumes were typically 2% too large with Pr or Nd and 1 to 2% too small with Dy to Tm, against 0.5% too large with Y, La or Lu.", "The gap in r²SCAN+rVV10 is usually too narrow, but the 4f levels that are left out, above all Pr's and Tb's, can really lie inside a wide gap, and make the real one narrower still."], "caution": "Some of these results are doubtful; see the notes after them.", "values": {"formation_energy_eV_per_atom": -1.851, "energy_above_hull_meV_per_atom": 0, "band_gap_eV": 3.28, "gap_is_direct": false, "least_direct_gap_eV": 3.32, "density_g_per_cm3": 5.03, "volume_Å3_per_atom": 12.23, "magnetic_order_without_4f_moments": "none", "dimensions_of_bonding": 2, "is_polar": false, "nearest_neighbours_Å": {"N–O": 1.2, "Nd–O": 2.31}, "neighbours": {"Nd": "8 O at 2.31 to 2.66 Å [1 more O at 3.35 Å]", "N": "3 O (1 at 1.20 and 2 at 1.28 Å)", "O1": "1 N at 1.20 Å", "O2": "4 Nd (2 at 2.31 and 2 at 2.37 Å)", "O3": "1 N at 1.28 Å and 2 Nd at 2.64 and 2.66 Å"}, "shortest_distances_of_other_pairs_Å": {"Nd–Nd": 3.72}, "lowest_mixture_of_other_formulas": [{"formula": "Nd(NO3)3", "space_group": "P2_1/c", "share_of_atoms": 0.722, "formation_energy_eV_per_atom": -1.076, "structure_is_by_analogy": true}, {"formula": "Nd2O3", "space_group": "P-3m1", "share_of_atoms": 0.278, "formation_energy_eV_per_atom": -3.672, "structure_is_from": "the Materials Project"}], "energy_above_that_mixture_meV_per_atom": -54}, "measured": ["Measured on NdNO4 (Pnma): volume 14.10 Å³/atom (293 K, diffraction)."], "structure": {"cell": {"a": 5.684, "b": 9.082, "c": 5.685}, "sites": [["Nd", "4c", 0, 0.132, 0.25], ["N", "4c", 0, 0.6332, 0.25], ["O", "4c", 0, 0.5012, 0.25], ["O", "4d", 0.25, 0, 0.009], ["O", "8f", 0.1338, 0.2921, 0.8866]], "relaxed_in": "r²SCAN+rVV10", "before_relaxation": {"source": "a guess, made by putting other elements into another crystal's structure, and relaxing or resizing it with learned potentials", "space_group": "Pcca", "cell": {"a": 5.637, "b": 9.382, "c": 5.646}, "sites": [["Nd", "4c", 0, 0.1222, 0.25], ["N", "4c", 0, 0.6526, 0.25], ["O", "4c", 0, 0.5291, 0.25], ["O", "4d", 0.25, 0, 0.0083], ["O", "8f", 0.1362, 0.2763, 0.8863]]}}, "notes_on_the_results": {"notes": ["DFT reaches this structure both by itself and after a learned potential has taken the relaxation's first steps. No distortion of lower symmetry was looked for, except any that an order of spins or orbitals brings, so the crystal may be unstable against one.", "Through its 8 O, Nd shares edges with 8 Nd, and corners with 4 N. Through its 3 O, N shares corners with 4 Nd.", "The strongest bonds, judged by their lengths, form layers, and the shortest contact between those is O–O at 2.84 Å.", "Learned potentials relaxed some other structures of this formula and put them higher, and DFT didn't calculate them, so one may still be lower.", "No moments survive from a start with parallel spins.", "The band gap is indirect, from a point near k = (0, 0.5, 0.4) to a point near k = (0.29, 0, 0). The least direct gap lies at a point near k = (0.39, 0, 0). Here k is in the reciprocal axes of the conventional cell."]}, "run_times": {"relaxation_and_ground_state": ["The learned potential PET-OMat, first guess at the structure, which DFT may not use (24 atoms): 11 s on 4 vCPUs (Intel Xeon).", "Our DFT code, r²SCAN+rVV10 single point, 2 runs (24 atoms, spin-polarised): 40 s (36 k-points) and 43 s (24 k-points) on 4 vCPUs (Intel Xeon).", "Our DFT code, r²SCAN+rVV10 relaxation, 4 runs (24 atoms): from 12 s (36 k-points, 2 steps) to 27 s (24 k-points, 14 steps) on 16 vCPUs (Intel Xeon), summing to 67 s.", "Our DFT code, r²SCAN+rVV10 single point with band energies, 2 runs (24 atoms, 36 k-points): 3 s (bands at 26 k-points) and 13 s (bands at 73 k-points) on 16 vCPUs.", "Our DFT code, r²SCAN+rVV10 single point with band energies (24 atoms, 36 k-points, bands at 7 k-points): 24 s on 4 vCPUs (Intel Xeon).", "Together these used 30 vCPU-minutes."]}}